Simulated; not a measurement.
{"formula": "SrPtF6", "space_group": "R-3m", "property": "orbital make-up of the electronic states", "method": {"name": "r²SCAN, with Löwdin's projections of the states", "program": "our DFT code", "known_error": "In our tests on 61 crystals, our DFT code and VASP agreed within 0.05 eV on a centre and 1 point on a share nine times in ten, but another choice of orbitals often changes a share by 10 to 60% of itself, and typically moves a centre by 0.1 eV, or by 0.3 for an early metal's d and 0.7 for a metal's p."}, "notes": ["Our DFT code projects the states on free atoms' orbitals, made orthogonal by Löwdin's method, and our own script averages over energy, so counts and shares are approximate.", "A shell's centre is the mean energy of the middle 80% of its filled states, over all its element's atoms, and its marks are the means around their 10% and 90% points. Its count includes its share of the bonds, so a formally empty shell has one too.", "What a shell has below the lowest energy that is counted, as in the 2s bands of N, O and F, is left out, so its count can be short.", "Energies are from the valence-band top, and states are counted down to −12 eV. A shell may have gaps between its marks, so its centre is a mean and needn't be a level. Weight in a distant band can pull a mark far out, and the centre too.", "The shares of the highest filled and the lowest empty state are means over any states that are degenerate with them. Those within 0.3 eV can differ, since a flatter band nearby can outweigh that state.", "The rest of the states lies in shells that aren't named, such as most elements' outer s, or in no orbital, as between the atoms. Most metals' empty p shells aren't projected on, so their neighbours' counts and shares take in part of that weight.", "The empty d shell of Sr is projected on for the shares, and not for the counts.", "The d shell of Sr is wide enough to take in part of the neighbours' states, so its weight in the filled states can be too high.", "These states are calculated without spin–orbit coupling, which would split Pt 5d.", "The remaining notes are on the crystal's structure and ground state.", "In our tests on compounds of Rh, Ir, Pd, Pt or Au with oxygen or a halogen, the gap in r²SCAN was typically 30 to 50% narrower than HSE06's, which may itself be too wide.", "With spin–orbit coupling a gap in r²SCAN is usually too narrow, so it needn't be nearer the real one than the gap without."], "caution": "The crystal's structure or ground state is in some doubt; see the notes after the results.", "structure": {"cell": {"a": 7.232, "c": 7.043}, "sites": [["Sr", "3a", 0, 0, 0], ["Pt", "3b", 0, 0, 0.5], ["F", "18h", 0.119, 0.881, 0.6764]], "relaxed_in": "r²SCAN", "starting_structure": "a calculated one from the Alexandria database"}, "values": {"filled_shells": {"Pt 5d": {"electrons_per_atom": 7.4, "centre_eV": -3.12, "lower_mark_eV": -6.4, "upper_mark_eV": -0.1}, "F 2p": {"electrons_per_atom": 5.6, "centre_eV": -3.42, "lower_mark_eV": -5.9, "upper_mark_eV": -1.4}}, "shares_within_0.3_eV_of_the_valence_band_top_percent": {"Pt 5d": 54, "F 2p": 44, "Sr 4d": 1, "the rest": 1}, "shares_within_0.3_eV_of_the_conduction_band_bottom_percent": {"Pt 5d": 56, "F 2p": 36, "Sr 4d": 2, "the rest": 6}, "shares_of_the_highest_filled_state_percent": {"Pt 5d": 49, "F 2p": 49, "Sr 4d": 1, "the rest": 1}, "shares_of_the_lowest_empty_state_percent": {"Pt 5d": 56, "F 2p": 34, "Sr 4d": 4, "the rest": 6}}, "ground_state": {"method": "r²SCAN", "program": "our DFT code", "energy_above_hull_meV_per_atom": 9, "magnetic_order": "none"}, "notes_on_the_results": {"notes": ["The remaining notes are on the crystal's structure and ground state.", "The crystal lies 9 meV per atom above another structure of this formula, one from our own calculations in space group R-3."]}, "run_times": {"this_property": ["Our DFT code, r²SCAN single point with density of states, 2 runs (8 atoms, 6×6×6 k-mesh, 12×12×12 k-mesh for the density of states): 7 to 8 s each on 16 vCPUs (AMD EPYC).", "Of these, the runs added for the analysis of the shells (methods run: r²SCAN) used 2.1 vCPU-minutes.", "Of these, the runs added for the analysis of the band edges (methods run: r²SCAN) used 1.9 vCPU-minutes.", "A calculation may also rest on runs that weren't added for it."]}}